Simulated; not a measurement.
{"formula": "CuSeO4", "space_group": "Pnma", "property": "band gap", "method": {"name": "HSE06, without phonons or spin–orbit coupling", "program": "dft", "known_error": "In our tests on nine magnetic oxides of copper, HSE06's gap was always wider than the measured one, by 1.4 eV on average."}, "notes": ["HSE06's band edges were sought on its k-mesh, at points where the ground state's bands lie at or near their edges, and where its own levels pointed to a narrower gap. So a place that symmetry doesn't fix is usually taken from those bands, and is only rough.", "Excitations within a partly filled d shell can absorb light far below this gap.", "Coordinates of k are in the reciprocal axes of the conventional cell.", "The remaining notes are on the crystal's structure and ground state.", "r²SCAN can choose the wrong magnetic order, or give one to a crystal that really has none."], "values": {"band_gap_eV": 3.97, "gap_type": "indirect, but nearly direct", "valence_top_at": "zone-boundary point k = (0.5, 0, 0.5)", "conduction_bottom_at": "near k = (0.25, 0.33, 0.25)", "least_direct_gap_eV": 4.0, "least_direct_gap_at": "zone-boundary point k = (0.5, 0, 0.5)", "sizes_of_the_largest_moments_within_atomic_spheres_μB": {"Cu": 0.79}}, "measured": ["Measured: ordered moment 0.9 μB (for Cu, 7.2 K).", "Measured: ordered moment 0.9 μB (for Cu, give or take 0.1, at 7.2 K, by neutron diffraction, on a powder)."], "structure": {"cell": {"a": 8.811, "b": 6.752, "c": 5.002}, "sites": [["Cu", "4a", 0, 0, 0], ["Se", "4c", 0.1848, 0.25, 0.4473], ["O", "4c", 0.1267, 0.25, 0.7553], ["O", "4c", 0.3773, 0.25, 0.4209], ["O", "8d", 0.1323, 0.0444, 0.2959]], "relaxed_in": "r²SCAN", "starting_structure": "a calculated one from the Materials Project"}, "ground_state": {"method": "r²SCAN", "program": "dft", "energy_above_hull_meV_per_atom": 0, "band_gap_eV": 1.22, "magnetic_order": "antiferromagnetic"}, "run_times": {"this_property": ["HSE06 single point with band energies (24 atoms, 24 k-points, bands at 4 k-points, spin-polarised): 82 s on 16 vCPUs (AMD EPYC)."]}}